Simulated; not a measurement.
{"material": "amorphous C₅₁H₄₉ at 1.513 g/cm³", "nominal_atomic_percent": {"C": 51.0, "H": 49.0}, "how_its_cells_were_made": "Learned potentials (NEPs) cooled 6 melts of about 151 atoms (starting temperature 3700 to 4000 K) at 8.1 to 35 K/ps, at the stated density. Of several coolings of each, the amorphous one of lowest energy was annealed by the learned potential PET-MAD. The amorphous ones were 6 from NEP89. VASP, in r²SCAN+rVV10 without spin, then relaxed each glass's atoms at 0 K. Springs hindered gas molecules from forming while it was hot. The density is an input. So fast a quench leaves far more dangling bonds than a real film has, and the composition may really crystallise or unmix.", "remarks": ["Some of these results are doubtful; see the notes after them."], "cell": "Number 3 of 6. One cell's values scatter about the glass's.", "atoms_in_the_cell": {"C": 77, "H": 74}, "structure": {"method": "A learned potential's quench, last relaxed in r²SCAN+rVV10 by our DFT code.", "cubic_cell_side_angstrom": 10.313, "positions_angstrom": {"C": [[5.85, 9.24, 5.95], [7.53, 3.81, 5.94], [1.8, 6.53, 0.66], [4.82, 0.47, 9.3], [2.72, 7.04, 10.12], [3.42, 1.25, 7.38], [4.88, 9.33, 1.48], [0.07, 2.81, 1.24], [8.49, 9.17, 2.94], [4.53, 3.75, 1.33], [2.67, 7.06, 7.66], [6.44, 2.04, 0.11], [1.32, 0.63, 6.66], [2.08, 3.58, 9.58], [2.01, 2.14, 10.04], [7.33, 8.48, 7.79], [1.77, 1.21, 4.27], [0.13, 9.97, 1.88], [6.86, 9.52, 6.95], [5.83, 0.86, 2.57], [3.58, 6.31, 4.9], [5.94, 10.06, 3.54], [2.31, 0.34, 7.52], [0.89, 8.17, 8.9], [8.82, 6.05, 5.69], [2.19, 7.47, 8.84], [3.82, 9.94, 4.62], [5.36, 0.37, 1.39], [9.21, 3.96, 4.29], [2.82, 7.86, 3.22], [9.15, 1.93, 8.32], [8.64, 5.33, 4.36], [5.14, 8.88, 2.89], [3.14, 0.73, 3.79], [3.98, 8.57, 3.9], [7.21, 9.05, 3.58], [5.22, 3.45, 2.62], [5.52, 1.05, 0.12], [6.29, 2.33, 2.62], [2.19, 6.95, 4.29], [6.31, 7.86, 3.06], [4.53, 1.31, 8.15], [7.1, 7.53, 0.74], [8.65, 3.14, 5.19], [1.47, 5.71, 3.8], [4.38, 7.59, 4.95], [1.7, 1.74, 5.72], [5.23, 7.97, 5.94], [2.56, 4.8, 3.37], [8.45, 0.69, 8.07], [9.8, 5.63, 6.74], [7.53, 3.68, 7.48], [9.3, 10.23, 2.64], [8.32, 8.69, 8.74], [4.16, 7.23, 0.16], [3.8, 5.55, 6.18], [3.77, 5.13, 3.84], [7.92, 6.77, 10.2], [8.85, 9.96, 8.89], [10.22, 7.31, 9.65], [4.5, 8.7, 0.32], [4.44, 9.48, 9.42], [8.79, 3.2, 8.1], [7.16, 2.41, 1.36], [3.54, 5.96, 7.43], [8.83, 7.52, 9.48], [8.06, 5.32, 0.16], [1.04, 1.78, 0.8], [7.47, 0.47, 7.09], [7.57, 5.25, 5.43], [4.92, 4.22, 3.7], [5.32, 10.24, 4.95], [6.7, 7.03, 1.93], [1.21, 7.9, 4.99], [1.03, 0.46, 1.16], [0.41, 6.54, 0.36], [3.02, 2.26, 6.33]], "H": [[0.5, 8.22, 4.22], [4.37, 4.63, 6.08], [3.8, 2.44, 5.59], [5.24, 3.89, 0.51], [6.98, 7.47, 7.68], [0.94, 2.52, 5.75], [0.93, 5.26, 4.64], [0.52, 8.41, 7.9], [8.33, 5.12, 1.21], [5.45, 7.27, 6.73], [9.79, 2.5, 2.09], [3.93, 4.65, 1.41], [7.96, 1.66, 1.46], [6.72, 5.96, 2.11], [6.59, 3.34, 5.62], [6.09, 7.2, 3.89], [3.01, 0.39, 2.76], [9.58, 10.16, 9.67], [8.52, 5.93, 3.47], [1.18, 3.9, 9.05], [10.1, 1.78, 8.81], [6.75, 2.51, 9.5], [1.03, 0.42, 4.16], [3.29, 9.8, 5.56], [7.09, 8.6, 0.58], [1.84, 10.2, 0.71], [6.64, 5.78, 5.33], [2.1, 8.53, 2.76], [7.09, 4.84, 0.0], [2.24, 4.28, 0.08], [8.96, 2.12, 5.38], [4.81, 6.84, 9.67], [10.03, 3.7, 3.64], [8.79, 4.85, 9.84], [5.18, 2.17, 8.0], [9.37, 5.77, 7.73], [9.7, 3.06, 0.42], [2.83, 3.23, 6.81], [7.18, 1.26, 6.42], [7.64, 3.37, 1.29], [0.58, 3.75, 1.49], [6.74, 2.99, 7.74], [5.5, 4.06, 4.59], [7.31, 8.88, 4.68], [1.76, 1.53, 9.17], [9.51, 3.93, 8.42], [3.9, 5.37, 8.27], [2.3, 9.86, 8.24], [7.26, 4.65, 7.91], [3.88, 2.94, 1.02], [5.45, 0.95, 5.31], [0.37, 0.12, 6.59], [2.12, 6.07, 1.58], [10.06, 6.02, 1.03], [0.7, 5.92, 3.04], [2.22, 7.47, 6.78], [3.27, 7.26, 2.43], [0.42, 6.18, 6.73], [4.42, 6.67, 1.06], [0.62, 7.47, 5.79], [6.93, 2.48, 3.5], [10.07, 4.58, 6.62], [3.8, 1.6, 3.72], [3.0, 1.77, 0.0], [4.11, 8.97, 8.53], [2.92, 3.69, 8.89], [1.46, 2.0, 3.59], [8.85, 8.21, 2.55], [9.03, 0.92, 2.97], [2.38, 3.88, 2.81], [8.66, 7.12, 5.61], [0.31, 8.91, 1.73], [1.7, 8.79, 5.36], [0.97, 9.11, 9.45]]}}, "density": {"method": "It's an input.", "g_per_cm3": 1.51}, "pressure": {"method": "The static pressure at that density, in r²SCAN+rVV10 by our DFT code.", "known_error": "It was within 1.5 GPa of VASP's in 19 films. It depends on the quench, and isn't a prediction of a deposited film's stress.", "gpa": 3.4}, "thermal_conductivity": {"method": "Calculated by the harmonic theory of Allen and Feldman, in r²SCAN+rVV10 without spin, by our plane-wave PAW DFT code. That relaxed the cell's atoms again at its volume, to 0.003 eV/Å, and found its force constants by perturbation theory, at 500 eV and the k-point (¼, ¼, ¼). They were interpolated to 4×4×4 wavevectors. The long-ranged forces of the Born charges are left out in this cell, where the filled and empty levels at that k-point, which may be a defect's, lie within 0.5 eV, and the levels there are smeared by 0.05 eV. A mode's diffusivity sums its couplings to the others by the heat flux, and we gave that sum's delta function a Gaussian's standard deviation of 2.3 meV, which is four spacings of the lower half of the modes. The modes have Bose–Einstein statistics, and the structure is frozen at every temperature. Anharmonicity, the long free paths of sound waves, any electrons' heat and a film's interfaces are left out.", "known_error": "It failed its check, and can read far too low. For 17 films of silicon nitride, silicon and carbon at room temperature, it gave a median 0.7 of the measured value, and 0.4 to 1.0 for eight in ten. It told them apart no better than one constant does. Hydrogenated silicon came out at a third of the measured value, and a bulk diamond-like carbon at under a tenth. Three carbon films read 0.8 to 1.5 at room temperature, and 0.4 to 0.9 at 100 K.", "at_300_k_w_per_m_k": 0.555, "along_x_y_and_z_at_300_k_w_per_m_k": [0.524, 0.532, 0.609], "by_temperature_w_per_m_k": {"100 K": 0.268, "150 K": 0.367, "200 K": 0.443, "250 K": 0.504, "300 K": 0.555, "400 K": 0.632, "500 K": 0.686, "600 K": 0.724}}, "notes_on_the_results": {"remarks": ["The cells together hold free molecules, which a real film might lose: 2 C2H6, 5 CH4."]}, "run_times": ["r²SCAN+rVV10 relaxation, perturbation theory and Allen–Feldman sums in our DFT code (151 atoms): 711 s on 16 vCPUs (AMD EPYC)."]}